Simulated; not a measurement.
{"property": "XPS core-level shifts at a defect", "host": "crystalline InGaZnO₄, with Ga and Zn ordered in rows", "formula": "InGaZnO4", "space_group": "P2/m", "defect": "W on a site of In next to an interstitial O", "symbol": "W_In–O_i(+1)", "charge": 1, "series": ["Core-level shifts of W in crystalline InGaZnO₄, with Ga and Zn ordered in rows", "Core-level shifts of the host's atoms around a guest on a site of In next to an interstitial O in crystalline InGaZnO₄, with Ga and Zn ordered in rows"], "method": "Every value is calculated by DFT, and not measured, in the plane-wave PAW program VASP 6.6.1. The cell has 168 sites, on a lattice from r²SCAN in our DFT code, with one mean-value k-point, a cutoff of 410 eV, a finer grid for the density than usual and the PAW files Ga_d_GW, In_d, O, W_sv and Zn. The start is the lowest state of this charge in an earlier search of many sites, shapes and spins, in r²SCAN and HSE06. Its relaxation is in the meta-GGA r²SCAN, as a closed shell. That state's bonds, charges and core levels are used to choose at most three atoms, within 5.5 Å of the defect. On that structure, r²SCAN, the screened hybrid HSE06 and the GGA PBEsol give each one's binding energy as the difference of two total energies (ΔSCF), without and with a whole core hole. Its electron leaves the cell, the valence electrons relax, and the atoms and the other core electrons are held. The hole has no spin, and there is no spin–orbit coupling. Such an energy holds a constant of the PAW file, so only its shift is given, from a reference in the same supercell. Our own code aligns each cell with the perfect one by its far atoms' core levels, and takes out the potential of a charged defect's images, as Kumagai and Oba's point charges (Phys. Rev. B 89, 195205) in the crystal's calculated static permittivity. Bader charges are from critic2, with the smooth valence density summed in the whole density's basins, so they can differ from all-electron ones. The warm-ups start from neutral atoms' density, which in a charged cell draws a harmless warning from VASP's mixer (BRMIX).", "definitions": "A positive shift is to a higher binding energy. It's that between two peaks of one sample, with one Fermi level, in the limit of few defects. A defect that moves the Fermi level also moves all the peaks together, which isn't counted. A charged defect's own potential is counted, with no screening by free carriers or by a nearby defect of the other sign. The initial-state part is from the Kohn–Sham core level in the ground state, and the screening part is the rest, which is negative where the electrons screen the hole better than at the reference. The final state is the one that an SCF with a closed shell reached, and there are no satellites, widths or intensities. Few atoms lie beside a dilute defect, so a shift doesn't show that its peak could be seen. A small v is a vacancy.", "lab_check": "This method missed its lab check, whose mark was a mean miss of 25%. On 36 shifts of a host's atom with one or two known bonds changed, r²SCAN's mean miss was 0.63 eV, or 56% of the measured shifts' mean size (59% in HSE06 and 52% in PBEsol). Of the 34 that were measured at 0.3 eV or more, it gave 33 the right sign and 1 almost no shift, but it gave the smaller shift of Si–H in silicon the wrong sign. All are lines of O, C, Si, Ge or As, so no metal's line was checked, and none was measured at a lone defect in a bulk crystal. They are of the same bond at a surface, at an interface or in a film, where its strain, screening and charge differ. Our shift was too large in 13 of the 14 where our defect was charged (mostly O–H), and too small in 15 of the 22 where it was neutral. On 6 shifts between two forms of a guest, mostly in heavily doped or implanted samples, r²SCAN's mean miss was 2.55 eV (89%), with every sign right. Most of that miss is from two shifts in SiO₂ between forms of opposite charge, which it made about 2.5 times too large.", "known_error": "In our tests in r²SCAN, a cell about twice as large moved 35 shifts at 16 charged defects by a mean 0.02 eV (1.5% of their mean size) and at most 0.08, and 12 shifts at 6 neutral ones by a mean 0.04 eV (6%) and at most 0.15, at a deep defect in silicon. A cutoff of 600 eV with harder PAW files for the light elements moved 20 shifts by a mean 0.01 eV (0.7%). Like atoms' core levels in the perfect cells differ by up to 0.04 eV, and mostly by under 0.01, so a shift of under 0.1 eV means little. Searching 61 defects again, with three times the random moves, found a lower state at 7 of their 183 stable charges (4%).", "lines": [{"line": "W 4f", "atom": "W2", "which": "the defect's own W", "neighbours_in_r²SCAN": "7 O at 1.82 to 2.18 Å", "Bader_charge_in_r²SCAN_e": 3.02, "against": "the line of W_Ga(+3) in the same crystal", "note": "With the hole in the reference the lowest empty level lies only 0.12 eV in r²SCAN and 0.13 eV in PBEsol above the highest filled one, at this k-point, and the far atoms feel only part of the charge that they do of a hole in the perfect crystal (66% in r²SCAN and 66% in PBEsol). So some charge may have fallen towards that hole, or another final state may lie close by, and this shift is less sure.", "shift_eV": {"r²SCAN": -1.27, "HSE06": -1.44, "PBEsol": -1.17}, "agreement_between_methods": "The three methods agree on the sign. They span 0.27 eV, or 21% of their mean size.", "parts_in_r²SCAN_eV": {"initial_state": -1.27, "screening": 0.0}, "alignment_and_images_included_in_r²SCAN_eV": -0.62, "reference_sites_in_r²SCAN": [{"neighbours": "5 O at 1.79 to 2.10 Å", "Bader_charge_e": 2.94}]}, {"line": "O 1s", "atom": "O1", "which": "part of the defect itself, on no site of O's own or sharing one", "neighbours_in_r²SCAN": "1 W at 1.99 Å, 2 In at 2.08 Å and 4 O at 2.29 to 2.39 Å", "Bader_charge_in_r²SCAN_e": -1.11, "against": "the mean line of O's sites in the perfect crystal", "shift_eV": {"r²SCAN": -0.09, "HSE06": 0.0, "PBEsol": -0.05}, "agreement_between_methods": "The three methods agree that it's within 0.1 eV of zero. They span 0.09 eV.", "parts_in_r²SCAN_eV": {"initial_state": 0.22, "screening": -0.31}, "alignment_and_images_included_in_r²SCAN_eV": 0.27, "reference_sites_in_r²SCAN": [{"share": 0.25, "neighbours": "2 Ga at 1.88 to 2.15 Å and 2 Zn at 1.97 to 1.98 Å", "Bader_charge_e": -1.3, "shift_from_the_mean_eV": 0.07}, {"share": 0.25, "neighbours": "2 Ga at 1.89 to 1.90 Å and 2 Zn at 1.99 to 2.34 Å", "Bader_charge_e": -1.3, "shift_from_the_mean_eV": 0.27}, {"share": 0.25, "neighbours": "1 Zn at 1.98 Å and 3 In at 2.15 to 2.17 Å", "Bader_charge_e": -1.28, "shift_from_the_mean_eV": -0.24}, {"share": 0.25, "neighbours": "1 Ga at 1.94 Å and 3 In at 2.21 to 2.23 Å", "Bader_charge_e": -1.3, "shift_from_the_mean_eV": -0.1}]}, {"line": "In 3d", "atom": "In7", "which": "the In whose bonds the defect changes most, or one of several such, which is on or near a site of its own, 2.1 Å from the nearest part of the defect", "neighbours_in_r²SCAN": "5 O at 2.08 to 2.28 Å", "Bader_charge_in_r²SCAN_e": 1.9, "against": "the line of In on the same kind of site in the perfect crystal", "shift_eV": {"r²SCAN": 0.66, "HSE06": 0.71, "PBEsol": 0.6}, "shift_from_the_mean_line_of_all_its_sites_eV": {"r²SCAN": 0.69, "HSE06": 0.73, "PBEsol": 0.62}, "agreement_between_methods": "The three methods agree on the sign. They span 0.11 eV, or 17% of their mean size.", "parts_in_r²SCAN_eV": {"initial_state": 0.77, "screening": -0.11}, "alignment_and_images_included_in_r²SCAN_eV": 0.26, "reference_sites_in_r²SCAN": [{"share": 0.5, "neighbours": "6 O at 2.17 to 2.23 Å", "Bader_charge_e": 1.94, "shift_from_the_mean_eV": -0.03}, {"is_this_atom's": true, "share": 0.5, "neighbours": "6 O at 2.15 to 2.21 Å", "Bader_charge_e": 1.94, "shift_from_the_mean_eV": 0.03}]}], "structure_in_r²SCAN": {"shape": "One O lies between the sites, with 1 W at 1.99 Å, 2 In at 2.08 Å and 4 O at 2.29 to 2.39 Å. One W lies on a 6-fold site of In, with 7 O at 1.82 to 2.18 Å. Those two atoms are 1.99 Å apart. Of the host's other atoms, these have drawn apart: In–O from 2.15 to 2.81 Å, O–In from 2.21 to 2.96 Å and In–O from 2.15 to 2.82 Å. The site of In that holds W is of kind 1 of 2, which has 6 O at 2.17 to 2.23 Å in the perfect crystal.", "largest_force_eV_per_Å": 0.03, "triplet_above_the_closed_shell_at_this_structure_and_k_point_eV": 2.59, "nearest_and_most_shifted_atoms": {"columns": "atom, x, y and z (Å from the defect's middle), Bader charge (e), and initial-state shift (eV; Ga 2p, In 3d, O 1s, W 4f and Zn 2p) from its own site in the perfect crystal, or for one of the defect's own atoms from its reference", "rows": ["O1 0.793 0.461 -0.390 -1.11 +0.22", "W2 -0.793 -0.461 0.390 +3.02 -1.27", "O3 0.122 0.081 1.868 -1.11 +0.69", "O4 0.237 -1.750 -0.603 -1.17 +0.49", "O5 -1.400 1.073 -0.612 -1.17 +0.49", "In6 2.569 -0.418 0.228 +1.90 +0.76", "In7 0.915 2.432 0.256 +1.90 +0.77", "O8 -1.025 -2.261 1.467 -1.25 +0.35", "O9 -2.478 0.245 1.470 -1.25 +0.38", "O10 -2.465 -1.434 -0.609 -1.28 +0.40", "O11 2.815 1.647 -0.730 -1.29 -0.41", "Zn12 0.732 -1.464 -2.545 +1.35 +0.37", "O13 2.458 -0.486 -2.580 -1.31 +0.34", "Zn14 -0.924 1.397 -2.561 +1.35 +0.38", "O15 0.793 2.376 -2.609 -1.31 +0.33", "Ga16 2.475 1.441 -2.584 +1.94 +0.18", "O17 2.359 -2.263 1.462 -1.29 +0.45", "O18 -0.791 3.178 1.493 -1.29 +0.51", "O19 2.415 1.410 -4.648 -1.30 +0.47"]}, "references": {"W_Ga(+3)": "One W lies on a 5-fold site of Ga, with 5 O at 1.79 to 2.10 Å."}, "primitive_cell_Å": ["6.6346 0.0248 0.0275", "-1.6479 2.8543 0.0000", "1.6985 0.9806 8.6074"], "supercell_matrix": [[-2, -3, 1], [0, 3, -1], [-1, -3, -1]], "nearest_image_Å": 13.2}, "run_times": ["r²SCAN relaxation in VASP, with core levels and a triplet's single point, 2 runs (168 to 169 atoms): 2,508 to 5,034 s each on 16 vCPUs (AMD EPYC, Intel Xeon).", "r²SCAN relaxation of the perfect cell in VASP, with core levels (168 atoms): 1,183 s on 16 vCPUs (AMD EPYC).", "r²SCAN single point in VASP, and its Bader charges in critic2, 3 runs (168 to 169 atoms): 670 to 870 s each on 16 vCPUs (AMD EPYC, Intel Xeon).", "r²SCAN single points without a core hole and with each, in VASP, from a semilocal warm-up, 4 runs (168 to 169 atoms): 2,516 to 5,786 s each on 16 vCPUs (AMD EPYC).", "HSE06 single point without a core hole, in VASP, from a semilocal warm-up, 3 runs (168 to 169 atoms): 2,840 to 3,957 s each on 16 vCPUs (AMD EPYC).", "HSE06 single point with a core hole, in VASP, from a semilocal warm-up, 10 runs (168 to 169 atoms): 2,747 to 4,525 s each on 16 vCPUs (AMD EPYC, Intel Xeon).", "PBEsol single points without a core hole and with each, in VASP, from a semilocal warm-up, 4 runs (168 to 169 atoms): 609 to 3,202 s each on 16 vCPUs (AMD EPYC).", "PBEsol single point without a core hole, in VASP, from a semilocal warm-up (168 atoms): 293 s on 16 vCPUs (AMD EPYC)."]}